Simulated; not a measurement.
{"formula": "Cr7C3", "space_group": "P2_12_12_1", "property": "relaxed structure and ground state", "method": {"name": "B3LYP", "program": "dft", "in_general": "The crystal is relaxed with density functional theory in a plane-wave PAW code, using B3LYP, a hybrid functional that was fitted to molecules, with a fifth of exact exchange, with spin. DFT starts from a learned potential's guess (PET-MAD or PET-OMat) where that lies near the starting structure, and from the starting structure too where the guess goes far. A few collinear magnetic orders are tried wherever a moment survives, and the relaxation keeps the starting symmetry unless such an order lowers it. All this is at 0 K, for perfectly ordered crystals, without zero-point energy, spin–orbit coupling, a Hubbard U or long-range dispersion forces. Here r²SCAN relaxes each crystal first and searches its magnetic orders. B3LYP then relaxes it again on a coarser k-mesh, and its energy is corrected to the usual mesh by the change that r²SCAN shows between the two. In HSE06, where we tested it, that leaves an error of about 2 meV per atom in an insulator, and up to 20 in a metal. Where both functionals give a crystal no moments and a gap of over 0.15 eV, and r²SCAN shows that the coarser mesh displaces its structure, that is corrected in the same way."}, "caution": "Some of these results are doubtful; see the notes after them.", "structure": {"cell": {"a": 4.877, "b": 7.385, "c": 12.465}, "sites": [["Cr", "4a", 0.0639, 0.0741, 0.4446], ["Cr", "4a", 0.0764, 0.4364, 0.4439], ["Cr", "4a", 0.0879, 0.2655, 0.6225], ["Cr", "4a", 0.1869, 0.7675, 0.5508], ["Cr", "4a", 0.214, 0.7269, 0.3411], ["Cr", "4a", 0.2305, 0.9486, 0.7451], ["Cr", "4a", 0.25, 0.4089, 0.23], ["C", "4a", 0.0103, 0.4933, 0.8873], ["C", "4a", 0.0351, 0.7377, 0.1887], ["C", "4a", 0.0689, 0.0582, 0.911]], "relaxed_in": "B3LYP", "starting_structure": "a measured one from the Crystallography Open Database", "before_relaxation": {"space_group": "Pnma", "cell": {"a": 4.526, "b": 7.01, "c": 12.142}, "sites": [["Cr", "4c", 0.057, 0.25, 0.126], ["Cr", "4c", 0.25, 0.25, 0.706], ["Cr", "4c", 0.261, 0.25, 0.916], ["Cr", "8d", 0.056, 0.064, 0.311], ["Cr", "8d", 0.25, 0.065, 0.521], ["C", "4c", 0.459, 0.25, 0.062], ["C", "8d", 0.028, 0.029, 0.842]]}}, "values": {"volume_Å3_per_atom": 11.22, "density_g_per_cm3": 5.92, "formation_energy_eV_per_atom": 0.282, "band_gap_eV": 0.47, "least_direct_gap_eV": 0.67, "magnetic_order": "ferrimagnetic", "net_spin_moment_μB_per_formula_unit": 4.0, "largest_atomic_spin_moment_μB": 2.88}, "measured": ["The calculation began from the structure of COD 1009019 (Annales de Chimie (Paris) 5, 461, 1970)."], "notes_on_the_results": {"notes": ["Relaxed Cr₇C₃: space group P2_12_12_1, 40 atoms in the primitive cell, 11.22 Å³ per atom, 5.92 g/cm³", "The crystal began in space group Pnma with 40 atoms in the primitive cell, and lost some of that symmetry.", "Neighbours: Cr1 has 3 C (1 at 2.08, 1 at 2.11 and 1 at 2.21 Å) and 10 Cr at 2.63 to 2.96 Å. Cr2 has 3 C (1 at 2.14, 1 at 2.20 and 1 at 2.28 Å) and 11 Cr at 2.56 to 3.02 Å [1 more C at 2.99 Å]. Cr3 has 3 C (1 at 2.02, 1 at 2.07 and 1 at 2.33 Å, the nearest two 103° apart) and 11 Cr at 2.56 to 3.02 Å. Cr4 has 3 C (1 at 2.04, 1 at 2.07 and 1 at 2.47 Å, the nearest two 104° apart) and 10 Cr at 2.60 to 2.90 Å. Cr5 has 3 C (1 at 2.09, 1 at 2.10 and 1 at 2.19 Å) and 12 Cr at 2.59 to 3.07 Å. Cr6 has 4 C (3 at 2.05 to 2.36 and 1 at 2.68 Å) and 11 Cr at 2.59 to 3.03 Å. Cr7 has 4 C (3 at 2.14 to 2.39 and 1 at 2.69 Å) and 11 Cr at 2.59 to 3.07 Å. C1 has 7 Cr at 2.05 to 2.39 Å. C2 has 8 Cr (6 at 2.02 to 2.28 and 2 at 2.68 to 2.69 Å). C3 has 8 Cr at 2.04 to 2.47 Å.", "Formation energy: 0.282 eV per atom, from antiferromagnetic bcc Cr (space group Im-3m) and graphite (space group P6_3/mmc).", "Magnetism: ferrimagnetic, with a net moment of 4.00 μB per formula unit (μ₀M = 0.415 T). Spins are opposed in all of the Cr2–Cr3 pairs at 2.56 Å and in all of the Cr2–Cr5 pairs at 2.59 Å. The moments within atomic spheres, whose radii are about 0.4 of each atom's shortest bond and so grow with it, are Cr3 2.41, Cr4 −2.22, Cr5 2.58, Cr2 −2.60, Cr1 2.57, Cr7 2.88, Cr6 −2.39, C2 −0.16 μB. This order is the lowest that a search in r²SCAN found from 109 collinear starts. B3LYP didn't give both parallel and opposed spins in states that can be compared, so no energy between orders is given.", "B3LYP began from r²SCAN's result, and ran on a coarser k-mesh. r²SCAN makes this crystal a metal, unlike B3LYP, so it can't correct the energy for that mesh, which may leave it off by a few meV per atom.", "r²SCAN had relaxed the crystal to 9.35 Å³ per atom.", "The first relaxation, in r²SCAN, ended with no gap, so B3LYP was also started from the starting structure. That start ended 45 meV per atom higher. The first one's result is given.", "Band gap (B3LYP): 0.47 eV, from the top of the valence bands at Γ in the majority spin to the bottom of the conduction bands at a point near k = (0, 0.33, 0) in the other. At their nearest, the two edges' k-points lie 0.28 Å⁻¹ apart. The least direct gap within one spin is 0.67 eV, at a point near k = (0, 0.11, 0). Here k is in the reciprocal axes of the conventional cell. On this structure r²SCAN has no gap."]}, "run_times": {"this_calculation": ["The learned potential PET-OMat, first guess at the structure, which DFT may not use (40 atoms): 16 s on 4 vCPUs (AMD EPYC).", "r²SCAN single point, 18 runs (40 atoms, spin-polarised): from 7.0 min to 82 min (both of those: 120 k-points, light settings) on 4 vCPUs, summing to 13 h.", "r²SCAN single point, 89 runs (spin-polarised, light settings): from 3.0 min to 94 min (both of those: 40 atoms, 108 k-points) on 32 vCPUs, summing to 17 h.", "r²SCAN single point, 52 runs (spin-polarised): from 91 s (40 atoms, 108 k-points, light settings) to 36 min (40 atoms, 120 k-points, light settings) on 16 vCPUs, summing to 8.3 h.", "r²SCAN single point, 19 runs (spin-polarised, light settings): from 24 s to 7.6 min (both of those: 40 atoms, 120 k-points) on one H100 GPU, summing to 50 min.", "r²SCAN relaxation, 5 runs (spin-polarised): from 8 s (40 atoms, 112 k-points, 6 steps) to 15 s (40 atoms, 112 k-points, 10 steps) on one H100 GPU, summing to 59 s.", "r²SCAN relaxation, 3 runs (40 atoms, spin-polarised): from 4.5 min (96 k-points, 10 steps) to 8.3 min (120 k-points, 17 steps) on 16 vCPUs, summing to 18 min.", "r²SCAN single point, 11 runs (40 atoms): from 48 s (120 k-points, light settings) to 13 min (120 k-points, spin-polarised, light settings) on 4 vCPUs, summing to 53 min.", "r²SCAN single point, 25 runs: from 23 s (40 atoms, 108 k-points, light settings) to 9.1 min (40 atoms, 120 k-points, spin-polarised, light settings) on 16 vCPUs, summing to 65 min.", "r²SCAN single point, 3 runs (40 atoms, spin-polarised): from 6 s (240 k-points) to 9 s (120 k-points, light settings) on one H100 GPU, summing to 23 s.", "r²SCAN single point, with its SCF unconverged, 52 runs (spin-polarised, light settings): from 6.8 min to 54 min (both of those: 40 atoms, 108 k-points) on 16 vCPUs, summing to 19 h.", "r²SCAN single point, with its SCF unconverged, 12 runs (40 atoms, spin-polarised, light settings): from 13 min (80 k-points) to 99 min (120 k-points) on 4 vCPUs, summing to 9.5 h.", "B3LYP single point, 7 runs (40 atoms, spin-polarised): from 1.8 h (30 k-points) to 5.4 h (54 k-points) on 32 vCPUs (AMD EPYC), summing to 19 h.", "B3LYP single point (40 atoms, 30 k-points, spin-polarised): 2.9 h on 16 vCPUs (Intel Xeon).", "B3LYP single point, with its SCF unconverged, 4 runs (40 atoms, spin-polarised): from 4.1 min (30 k-points) to 9.1 h (54 k-points) on 32 vCPUs, summing to 13 h.", "B3LYP relaxation, 3 runs (40 atoms, spin-polarised): from 16 min (30 k-points, 12 steps) to 44 min (54 k-points, 24 steps) on 32 vCPUs (AMD EPYC), summing to 89 min.", "B3LYP relaxation, unfinished (40 atoms, 54 k-points, spin-polarised): 10 h on 32 vCPUs (AMD EPYC).", "B3LYP relaxation, 2 runs (40 atoms, 30 k-points, spin-polarised): 88 min (6 steps) and 3.2 h (12 steps) on 32 vCPUs (AMD EPYC).", "r²SCAN single point with band energies, 3 runs (40 atoms, 210 k-points, spin-polarised): from 2.3 min (bands at 7 k-points) to 5.0 min (bands at 127 k-points) on 16 vCPUs, summing to 9.7 min.", "B3LYP single point (40 atoms, 30 k-points, spin-polarised): 7.5 min on 16 vCPUs (Intel Xeon).", "B3LYP single point with band energies, 3 runs (40 atoms, 30 k-points, spin-polarised): from 4.1 min (bands at 5 k-points) to 9.8 min (bands at 10 k-points) on 32 vCPUs, summing to 23 min.", "Together these used 2673 vCPU-hours and 52 min of an H100."]}}